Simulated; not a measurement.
{"material": "amorphous La₀.₇Al₀.₃O₀.₉₁N₀.₃₉ on Ge", "family": "amorphous insulators on silicon, germanium and other cubic channels", "design": {"channel": "Ge", "host": "La", "guest": "Al", "share": 0.3, "nitrogen": 0.3}, "what": "one cell of amorphous La₀.₇Al₀.₃O₀.₉₁N₀.₃₉", "formula": "Al13La30N17O39", "method": "Quenched from the melt with the learned potential PET-MAD, which also gave the vibrations, and relaxed with its cell in r²SCAN (our DFT code). The gap with vibrations is from one snapshot, so its difference from the gap at rest is noisy. A gap is at Γ. It passes over one filled level for every 20 anions, and up to as many empty ones that are spread over fewer than ten atoms. The optical permittivity is from r²SCAN in VASP.", "check_against_measurements": {"summary": "This method failed its check, against internal photoemission from one group on 12 channels and photoemission from seven groups on silicon. Between channels, a change in the insulator's conduction edge over the channel's valence edge was 0.68 eV off (root mean square), where 0.5 was allowed and predicting no change gives 0.70. A change of insulator was 0.69 eV off for electrons, against 0.64, and 0.87 for holes, against 0.92. Without silica, both were about twice as far off as predicting no change. Against internal photoemission, the conduction edges of insulators other than silica lay 0.5 eV too low on silicon, on average, and 0.5 eV too high on germanium. Barriers for holes were 0.7 eV too high on average, and Al₂O₃'s and HfO₂'s on silicon 0.9 to 2.3 eV too high. Nine of the alloy channels weren't compared, SiGe among them. The channel's gap, which the barrier for electrons subtracts, is unchecked, as are the density, the permittivity and the bonds.", "properties": {}}, "caveats": ["By our own rule, a cell is partly crystallised if its cations' strongest Bragg peak is over half a perfect crystal's. Glassy ones have 0.15 to 0.4 of it, and some lie between.", "The hybrid's gaps of these glasses can miss those of real films by about 2 eV either way. Silica's is 9.9 eV against a measured 8.9 (Afanas'ev and Stesmans, 2000)."], "quench_ps": 13.8, "partly_crystallised": false, "density_g_cm3": 5.222, "optical_permittivity_zz": 4.52, "gap_ev": {"r2scan": 2.455, "hse06": 3.212, "dielectric_dependent_pbe0": 3.731, "dielectric_dependent_pbe0_with_vibrations": 3.628}, "cations": {"Al": {"anions_around": 4.0, "median_bond_angstrom": 1.829}, "La": {"anions_around": 5.767, "median_bond_angstrom": 2.479}}, "largest_force_left_ev_angstrom": 0.036, "structure_from_learned_potential": {"lattice_angstrom": [[11.962, 0.0, 0.0], [0.0, 11.962, 0.0], [0.0, 0.0, 11.962]], "sites_fractional": [["Al", 0.1751, 0.7357, 0.7754], ["Al", 0.5418, 0.9482, 0.1176], ["Al", 0.4023, 0.3522, 0.75], ["La", 0.2692, 0.6948, 0.5032], ["La", 0.1641, 0.1654, 0.8613], ["O", 0.4962, 0.4184, 0.6536], ["O", 0.1622, 0.5051, 0.09], ["Al", 0.6516, 0.0492, 0.9718], ["O", 0.9048, 0.2892, 0.0624], ["O", 0.2965, 0.456, 0.7698], ["O", 0.4766, 0.8255, 0.8043], ["N", 0.5441, 0.0981, 0.0751], ["O", 0.1643, 0.5261, 0.4881], ["Al", 0.1579, 0.915, 0.8982], ["O", 0.9669, 0.6153, 0.2583], ["N", 0.2094, 0.0508, 0.571], ["O", 0.1165, 0.2453, 0.6818], ["O", 0.2761, 0.2857, 0.5014], ["La", 0.7034, 0.0701, 0.655], ["N", 0.6261, 0.8917, 0.9952], ["La", 0.5079, 0.95, 0.3897], ["O", 0.6186, 0.8983, 0.2344], ["Al", 0.9445, 0.6527, 0.6601], ["O", 0.8261, 0.1313, 0.2322], ["La", 0.7419, 0.7718, 0.1106], ["N", 0.6758, 0.9193, 0.5247], ["La", 0.1183, 0.441, 0.6815], ["La", 0.777, 0.9871, 0.3585], ["O", 0.1017, 0.8658, 0.1842], ["O", 0.8575, 0.8615, 0.2393], ["La", 0.6027, 0.4746, 0.9834], ["O", 0.6868, 0.6633, 0.6179], ["O", 0.1345, 0.8797, 0.7491], ["La", 0.3445, 0.9391, 0.6984], ["N", 0.2565, 0.2422, 0.0097], ["La", 0.3195, 0.4465, 0.9968], ["La", 0.8752, 0.2422, 0.8646], ["La", 0.7474, 0.2704, 0.3805], ["O", 0.4274, 0.5981, 0.9291], ["N", 0.0504, 0.0162, 0.9372], ["La", 0.2935, 0.4258, 0.3694], ["O", 0.6966, 0.3139, 0.1713], ["O", 0.0887, 0.6438, 0.7043], ["La", 0.9881, 0.4786, 0.4055], ["La", 0.7312, 0.4691, 0.5964], ["La", 0.4344, 0.1552, 0.911], ["La", 0.0625, 0.6735, 0.0742], ["O", 0.9205, 0.5507, 0.0162], ["La", 0.0956, 0.3165, 0.117], ["N", 0.5012, 0.36, 0.3744], ["N", 0.3224, 0.0368, 0.3355], ["Al", 0.726, 0.6782, 0.7682], ["O", 0.3018, 0.7278, 0.6989], ["O", 0.9054, 0.8182, 0.0123], ["O", 0.1221, 0.3584, 0.3013], ["N", 0.356, 0.2047, 0.7193], ["O", 0.8772, 0.061, 0.7317], ["La", 0.4989, 0.252, 0.2067], ["La", 0.9616, 0.9954, 0.1175], ["La", 0.9064, 0.8703, 0.8336], ["N", 0.6807, 0.582, 0.1373], ["N", 0.4616, 0.4316, 0.1395], ["O", 0.4716, 0.3453, 0.8827], ["O", 0.9326, 0.294, 0.4248], ["O", 0.7786, 0.1198, 0.9991], ["Al", 0.7899, 0.2118, 0.1178], ["La", 0.459, 0.6057, 0.7377], ["La", 0.0033, 0.8041, 0.3508], ["La", 0.4906, 0.2531, 0.5264], ["O", 0.9291, 0.519, 0.5886], ["N", 0.9072, 0.787, 0.5908], ["O", 0.2883, 0.9923, 0.8907], ["La", 0.0787, 0.1714, 0.3869], ["N", 0.9665, 0.0035, 0.4169], ["N", 0.866, 0.6258, 0.7904], ["O", 0.4073, 0.8895, 0.1287], ["O", 0.6955, 0.2722, 0.578], ["N", 0.7244, 0.8338, 0.7612], ["La", 0.249, 0.0063, 0.1652], ["Al", 0.6052, 0.8909, 0.8387], ["Al", 0.8918, 0.5031, 0.8792], ["La", 0.8338, 0.4829, 0.1708], ["N", 0.1869, 0.7632, 0.9287], ["O", 0.9968, 0.3976, 0.8393], ["O", 0.7587, 0.4665, 0.3991], ["O", 0.3871, 0.6038, 0.3869], ["N", 0.5998, 0.051, 0.8238], ["O", 0.6247, 0.5974, 0.8312], ["Al", 0.2409, 0.1944, 0.6132], ["Al", 0.748, 0.8067, 0.6002], ["O", 0.3731, 0.8792, 0.5156], ["Al", 0.2591, 0.965, 0.4542], ["La", 0.0171, 0.9713, 0.5988], ["La", 0.5507, 0.5328, 0.2908], ["La", 0.3874, 0.7777, 0.9731], ["O", 0.1648, 0.8468, 0.4482], ["O", 0.5972, 0.126, 0.3978], ["O", 0.0924, 0.1299, 0.1979], ["O", 0.7759, 0.4022, 0.8793]]}, "structure_after_r2scan": {"lattice_angstrom": [[12.318, 0.191, -0.169], [0.191, 11.178, 0.221], [-0.169, 0.221, 12.436]], "sites_fractional": [["Al", 0.1786, 0.7436, 0.7731], ["Al", 0.5315, 0.9248, 0.131], ["Al", 0.3772, 0.3506, 0.7487], ["La", 0.3018, 0.7168, 0.4748], ["La", 0.1489, 0.2224, 0.8361], ["O", 0.428, 0.4547, 0.6513], ["O", 0.1931, 0.4986, 0.1272], ["Al", 0.64, 0.0429, 0.0007], ["O", 0.9096, 0.2417, 0.0922], ["O", 0.2508, 0.4148, 0.7901], ["O", 0.4767, 0.86, 0.7991], ["N", 0.525, 0.0881, 0.087], ["O", 0.1573, 0.5895, 0.4371], ["Al", 0.148, 0.9322, 0.8912], ["O", 0.961, 0.5962, 0.2373], ["N", 0.1968, 0.0702, 0.5363], ["O", 0.1165, 0.2768, 0.6494], ["O", 0.2677, 0.3381, 0.4976], ["La", 0.6855, 0.0972, 0.6702], ["N", 0.6048, 0.8759, 0.0068], ["La", 0.5315, 0.9603, 0.4056], ["O", 0.6151, 0.8793, 0.2458], ["Al", 0.9524, 0.6481, 0.6802], ["O", 0.8472, 0.1218, 0.2769], ["La", 0.7498, 0.7699, 0.1155], ["N", 0.689, 0.9393, 0.545], ["La", 0.1581, 0.4743, 0.6286], ["La", 0.7963, 0.9525, 0.3728], ["O", 0.1057, 0.8389, 0.1742], ["O", 0.8763, 0.8475, 0.2432], ["La", 0.5991, 0.4564, 0.9731], ["O", 0.6971, 0.6659, 0.6271], ["O", 0.1345, 0.901, 0.7443], ["La", 0.3271, 0.9703, 0.6931], ["N", 0.2504, 0.2542, 0.9996], ["La", 0.3164, 0.4563, 0.9884], ["La", 0.8594, 0.1881, 0.8996], ["La", 0.7437, 0.2738, 0.3913], ["O", 0.431, 0.6098, 0.9034], ["N", 0.0304, 0.0311, 0.9259], ["La", 0.2697, 0.4541, 0.3187], ["O", 0.7011, 0.2945, 0.1919], ["O", 0.0891, 0.6411, 0.7253], ["La", 0.9794, 0.4734, 0.3952], ["La", 0.7721, 0.4757, 0.5944], ["La", 0.413, 0.1494, 0.9318], ["La", 0.0693, 0.6634, 0.0692], ["O", 0.9641, 0.5053, 0.0122], ["La", 0.0949, 0.3073, 0.1086], ["N", 0.4729, 0.3901, 0.3576], ["N", 0.3632, 0.068, 0.3312], ["Al", 0.7339, 0.6533, 0.7765], ["O", 0.2942, 0.7307, 0.6899], ["O", 0.909, 0.8025, 0.0149], ["O", 0.099, 0.3463, 0.2961], ["N", 0.3469, 0.1967, 0.6968], ["O", 0.8607, 0.0738, 0.7316], ["La", 0.4933, 0.2367, 0.2241], ["La", 0.9716, 0.9853, 0.1125], ["La", 0.9006, 0.8702, 0.838], ["N", 0.6856, 0.5754, 0.1141], ["N", 0.4625, 0.4294, 0.1192], ["O", 0.4571, 0.3399, 0.8697], ["O", 0.9256, 0.2776, 0.4463], ["O", 0.7694, 0.074, 0.058], ["Al", 0.795, 0.1838, 0.155], ["La", 0.4772, 0.6386, 0.7287], ["La", 0.038, 0.7838, 0.3405], ["La", 0.4726, 0.3026, 0.5169], ["O", 0.9583, 0.5381, 0.5772], ["N", 0.9039, 0.8031, 0.6479], ["O", 0.2781, 0.0001, 0.8874], ["La", 0.0515, 0.1516, 0.3731], ["N", 0.9741, 0.9569, 0.4311], ["N", 0.8665, 0.576, 0.7838], ["O", 0.404, 0.8588, 0.1318], ["O", 0.676, 0.2981, 0.5767], ["N", 0.7178, 0.8186, 0.7855], ["La", 0.2593, 0.9745, 0.1979], ["Al", 0.6082, 0.8969, 0.8547], ["Al", 0.9023, 0.4612, 0.8899], ["La", 0.8352, 0.4612, 0.1456], ["N", 0.1832, 0.7672, 0.9217], ["O", 0.9872, 0.3317, 0.8614], ["O", 0.7799, 0.4759, 0.4058], ["O", 0.3735, 0.6329, 0.3381], ["N", 0.6312, 0.0667, 0.8537], ["O", 0.6309, 0.5618, 0.8139], ["Al", 0.2332, 0.2157, 0.5868], ["Al", 0.7505, 0.8178, 0.631], ["O", 0.3861, 0.9059, 0.5208], ["Al", 0.285, 0.9994, 0.4406], ["La", 0.0032, 0.9892, 0.6091], ["La", 0.5321, 0.5512, 0.249], ["La", 0.3823, 0.7951, 0.9579], ["O", 0.2159, 0.8775, 0.3772], ["O", 0.5939, 0.1466, 0.3933], ["O", 0.1033, 0.1057, 0.1966], ["O", 0.7839, 0.3833, 0.9352]]}, "run_times": ["r²SCAN and HSE06 on the channel's crystal in our DFT code (8 atoms): 44 s on 16 vCPUs (Intel Xeon).", "melt, quench and vibrations of the glass with PET-MAD, 6 runs (99 atoms): 1,739 to 2,345 s each on 4 vCPUs (AMD EPYC).", "r²SCAN relaxation of the glass in our DFT code, 6 runs (99 atoms): 188 to 431 s each on 16 vCPUs (AMD EPYC).", "levels of the glass in our DFT code, once with HSE06 and twice with dielectric-dependent PBE0, 6 runs (99 atoms): 230 to 363 s each on 16 vCPUs (AMD EPYC).", "melt and quench of the insulator on the channel with PET-MAD, 10 runs (224 atoms): 849 to 2,322 s each on 16 vCPUs (AMD EPYC).", "r²SCAN relaxation of the stack in our DFT code, 10 runs (224 atoms): 417 to 1,387 s each on 16 vCPUs (Intel Xeon)."]}